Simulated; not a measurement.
{"formula": "La3YbCu2O8", "space_group": "P4mm", "property": "relaxed structure and formation energy", "method": {"name": "r²SCAN", "program": "dft", "known_error": "On oxides and halides in our tests, it missed measured formation enthalpies by 0.07 eV per atom and volumes by 1% on average. Its competing phases and elements may have used any of our builds. Put on one zero, their energies agreed within 0.13 meV per atom in nine of ten, but about one magnetic run in fifty ended in another state."}, "notes": ["A learned potential took the relaxation's first steps, and DFT finished it. No distortion of lower symmetry was looked for, except any that an order of spins or orbitals brings, so the crystal may be unstable against one.", "The values with spin–orbit coupling rest on a further run, with no atom moved and the spins started along c. All the others leave it out.", "The hull is built from a list of measured and predicted phases of these elements, in the same method. Most of those were relaxed by a learned potential and then loosely by DFT, which in a few left the potential's cell as it was.", "In our tests the cohesive energies of 22 transition metals missed by 0.4 eV per atom on average, and a compound carries its elements' errors in proportion.", "A label such as La1 counts that element's sites, in the structure's order.", "The formation energy is relative to double hcp La, fcc Yb, fcc Cu and O₂ molecules.", "Our list of phases has no other structure of this formula, so none was compared.", "r²SCAN binds trivalent Yb too weakly, by about 0.6 eV for each Yb atom beyond its usual error, and divalent YbCl₂ by 0.4, in our tests against measurement. It also puts Yb's filled 4f levels too high, which narrows the gap of a compound of divalent Yb or closes it. r²SCAN binds monovalent Cu in oxides too weakly against divalent Cu and the metal, by about 0.1 eV for each Cu atom in our test against measurement. So it makes Cu₂O unstable against CuO and Cu, though the real one is stable.", "Its gap is called direct or indirect in the zone of the magnetic cell, which is twice as large as the crystal's primitive cell and folds its bands.", "Its band edges weren't searched for again with spin–orbit coupling, so its gap with that may be too wide. Its two gaps alone don't show whether spin–orbit coupling has inverted the bands.", "Beside the open 4f shell of trivalent Ce, Eu or Yb, the gap in r²SCAN usually opens at the 4f levels, and was 4 to 8 times too narrow in our tests on five oxides.", "r²SCAN can choose the wrong magnetic order, or give one to a crystal that really has none."], "structure": {"cell": {"a": 3.94, "c": 12.349}, "sites": [["La", "1a", 0, 0, 0], ["La", "1a", 0, 0, 0.3049], ["La", "1b", 0.5, 0.5, 0.5154], ["Yb", "1b", 0.5, 0.5, 0.8055], ["Cu", "1a", 0, 0, 0.6724], ["Cu", "1b", 0.5, 0.5, 0.1528], ["O", "2c", 0.5, 0, 0.1528], ["O", "2c", 0.5, 0, 0.4103], ["O", "2c", 0.5, 0, 0.6692], ["O", "2c", 0.5, 0, 0.8949]], "relaxed_in": "r²SCAN", "before_relaxation": {"source": "a guess, made by putting other elements into another crystal's structure, and relaxing or resizing it with learned potentials", "space_group": "P4mm", "cell": {"a": 3.935, "c": 12.339}, "sites": [["La", "1a", 0, 0, 0], ["La", "1a", 0, 0, 0.3038], ["La", "1b", 0.5, 0.5, 0.5143], ["Yb", "1b", 0.5, 0.5, 0.805], ["Cu", "1a", 0, 0, 0.6725], ["Cu", "1b", 0.5, 0.5, 0.1527], ["O", "2c", 0.5, 0, 0.1518], ["O", "2c", 0.5, 0, 0.4093], ["O", "2c", 0.5, 0, 0.6686], ["O", "2c", 0.5, 0, 0.8941]]}}, "values": {"formation_energy_eV_per_atom": -2.803, "energy_above_hull_meV_per_atom": 27, "cohesive_energy_eV_per_atom": 5.97, "band_gap_eV": 0.12, "gap_is_direct": false, "least_direct_gap_eV": 0.52, "density_g_per_cm3": 7.32, "volume_Å3_per_atom": 13.69, "magnetic_order": "antiferromagnetic", "kind_of_order_is_decided_in_this_method": true, "net_moment_μB_per_formula_unit": 0.0, "formation_energy_with_spin_orbit_eV_per_atom": -2.812, "band_gap_with_spin_orbit_eV": 0.1, "dimensions_of_bonding": 3, "is_polar": true, "nearest_neighbours_Å": {"Cu–O": 1.97, "Yb–O": 2.26, "La–O": 2.36}, "neighbours": {"La1, La2 and La3": "8 O (4 at 2.36 and 4 at 2.72 to 2.74 Å) [LaO₈ cube]", "Yb": "8 O (4 at 2.26 and 4 at 2.59 Å) [YbO₈ cube]", "Cu1 and Cu2": "4 O at 1.97 Å [CuO₄ square]", "O1": "2 Cu at 1.97 Å (180° apart) and 4 La (2 at 2.72 and 2 at 2.73 Å)", "O2": "4 La at 2.36 Å", "O3": "2 Cu at 1.97 Å (178° apart), 2 Yb at 2.59 Å and 2 La at 2.74 Å", "O4": "2 Yb at 2.26 Å and 2 La at 2.36 Å"}, "shortest_distances_of_other_pairs_Å": {"Yb–Cu": 3.23, "La–Cu": 3.36, "La–Yb": 3.58, "La–La": 3.77, "Yb–Yb": 3.94, "Cu–Cu": 3.94}, "lowest_mixture_of_other_formulas": [{"formula": "La2CuO4", "space_group": "I4/mmm", "share_of_atoms": 0.75, "formation_energy_eV_per_atom": -2.874, "structure_is_from": "the Materials Project"}, {"formula": "Yb2O3", "space_group": "Ia-3", "share_of_atoms": 0.179, "formation_energy_eV_per_atom": -3.469, "structure_is_from": "the Materials Project"}, {"formula": "CuO", "space_group": "C2/c", "share_of_atoms": 0.071, "formation_energy_eV_per_atom": -0.771, "structure_is_from": "the Materials Project"}], "energy_above_that_mixture_meV_per_atom": 27}, "notes_on_the_results": {"notes": ["Through its 8 O, La1 shares a face with 1 La, edges with 4 La, 4 Yb and 4 Cu, and corners with 4 La. Through its 8 O, La2 shares a face with 1 La, edges with 8 La and 4 Cu, and corners with 4 La. Through its 8 O, La3 shares a face with 1 Yb, edges with 8 La and 4 Cu, and corners with 4 Yb. Through its 8 O, Yb shares a face with 1 La, edges with 4 La, 4 Yb and 4 Cu, and corners with 4 La. Through its 4 O, Cu1 shares edges with 4 La and 4 Yb, and corners with 4 Cu (Cu–O–Cu 178°). Through its 4 O, Cu2 shares edges with 8 La, and corners with 4 Cu (Cu–O–Cu 180°).", "The relaxed crystal is itself among the listed phases, one built by analogy with a form of La₃NdCu₂O₈."]}, "run_times": {"relaxation_and_ground_state": ["The learned potential PET-MAD, first guess at the structure, which DFT may not use (14 atoms): 16 s on 4 vCPUs (Intel Xeon).", "r²SCAN single point, 7 runs (14 atoms): from 27 s (50 k-points, spin-polarised) to 52 s (144 k-points, spin-polarised, light settings) on 4 vCPUs (Intel Xeon), summing to 4.5 min.", "r²SCAN single point, 10 runs (spin-polarised): from 20 s (28 atoms, 72 k-points, light settings) to 63 s (28 atoms, 100 k-points) on 16 vCPUs (Intel Xeon), summing to 5.7 min.", "r²SCAN relaxation, 3 runs (spin-polarised): from 19 s (14 atoms, 196 k-points, 6 steps) to 41 s (28 atoms, 64 k-points, 4 steps) on 16 vCPUs (Intel Xeon), summing to 95 s.", "r²SCAN single point with band energies, 4 runs (28 atoms, spin-polarised): from 32 s (32 k-points, bands at 10 k-points) to 3.9 min (100 k-points, bands at 96 k-points) on 16 vCPUs (Intel Xeon), summing to 7.0 min.", "r²SCAN+SOC single point with band energies (28 atoms, 32 k-points, bands at 10 k-points): 15 min on 16 vCPUs (Intel Xeon).", "Together these used 8.1 vCPU-hours."]}}